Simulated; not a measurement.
{"formula": "MgSeO4", "space_group": "Pnma", "property": "Seebeck coefficient against doping and temperature", "of": {"carriers": "electrons"}, "method": {"name": "Boltzmann equation at a constant relaxation time, on HSE06's bands with spin–orbit coupling, as our own script fitted them to its levels and r²SCAN's", "program": "The DFT code and BoltzTraP2 26.3.1", "known_error": "In our only tests with gaps over 1 eV in r²SCAN, on three oxides and TiCoSb, whose gaps reach 2.2 eV, it fell short of all 14 measured coefficients, typically by a third. Our checks add no k-points between the lines that a note describes, so a value can occasionally be off by several times what they show, above all where many bands cross near an edge, as in a supercell."}, "notes": ["Each mass is that of one parabolic band with as many electrons and the same conductivity or Seebeck coefficient.", "The values without an axis are for grains of all orientations side by side.", "While one sign of carrier conducts, the coefficient depends on how the relaxation time changes with energy, and not on its length. The second set of values has scattering in proportion to the density of states, which in doped crystals missed measurements by more, nearly always falling short, and sometimes had the wrong sign.", "The highest power factor is sought among the dopings of 10¹⁷ to 10²¹ per cm³ that give the coefficient the carriers' own sign, and leave the Fermi level within 0.5 eV of the gap.", "Doping only moves the Fermi level in the static crystal's bands, which is crude at 10²¹ per cm³. Phonon drag and polarons are left out, and whether the crystal can be so doped or so heated isn't calculated.", "The remaining notes are on the crystal's structure and ground state.", "The gap in r²SCAN is typically 20 to 30% too narrow, by our tests."], "structure": {"cell": {"a": 9.035, "b": 6.712, "c": 4.918}, "sites": [["Mg", "4a", 0, 0, 0], ["Se", "4c", 0.1808, 0.25, 0.4756], ["O", "4c", 0.1219, 0.25, 0.7941], ["O", "4c", 0.3644, 0.25, 0.4444], ["O", "8d", 0.1247, 0.0467, 0.3281]], "relaxed_in": "r²SCAN", "starting_structure": "a calculated one from the Materials Project"}, "values": {"net_doping_per_cm3": [1e+18, 1e+19, 1e+20, 1e+21], "seebeck_coefficient_microvolt_per_K": {"300 K": [-411, -220, -72, null], "600 K": [-501, -305, -129, null], "900 K": [-555, -358, -173, null]}, "seebeck_coefficient_with_scattering_by_density_of_states_microvolt_per_K": {"300 K": [-366, -178, -45, null], "600 K": [-453, -258, -89, null], "900 K": [-503, -307, -125, null]}, "seebeck_coefficient_by_axis_microvolt_per_K": {"a": {"300 K": [-412, -220, null, null], "600 K": [-502, -306, -130, null], "900 K": [-556, -359, -175, null]}, "b": {"300 K": [-411, -219, -71, null], "600 K": [-500, -304, -128, null], "900 K": [-552, -356, -170, null]}, "c": {"300 K": [-411, -220, -71, null], "600 K": [-501, -305, -129, null], "900 K": [-554, -357, -172, null]}}, "conductivity_over_relaxation_time_1e18_per_ohm_m_s": {"300 K": [0.053, 0.53, 5.0, null], "600 K": [0.051, 0.51, 4.9, null], "900 K": [0.049, 0.49, 4.7, null]}, "conductivity_over_relaxation_time_by_axis_1e18_per_ohm_m_s": {"a": {"300 K": [0.062, 0.62, 6.0, null], "600 K": [0.06, 0.6, 5.8, null], "900 K": [0.058, 0.58, 5.7, null]}, "b": {"300 K": [0.044, 0.44, 4.2, null], "600 K": [0.043, 0.42, 4.0, null], "900 K": [0.041, 0.4, 3.9, null]}, "c": {"300 K": [0.052, 0.52, 5.0, null], "600 K": [0.05, 0.5, 4.8, null], "900 K": [0.048, 0.48, 4.7, null]}}, "fermi_level_above_the_conduction_band_bottom_eV": {"300 K": [-0.06, 0.01, 0.14, null], "600 K": [-0.17, -0.05, 0.12, null], "900 K": [-0.31, -0.12, 0.1, null]}, "conductivity_mass_in_electron_masses": {"300 K": [0.53, 0.53, 0.56, null], "600 K": [0.55, 0.55, 0.57, null], "900 K": [0.57, 0.58, 0.59, null]}, "seebeck_mass_in_electron_masses": {"300 K": [0.53, 0.53, 0.53, null], "600 K": [0.53, 0.53, 0.53, null], "900 K": [0.54, 0.54, 0.54, null]}, "highest_power_factor_over_relaxation_time_1e10_W_per_m_K2_s": {"300 K": 3.0, "600 K": 8.2, "900 K": 15}, "doping_at_that_power_factor_per_cm3": {"300 K": 3e+19, "600 K": 9e+19, "900 K": 2e+20}, "seebeck_coefficient_at_that_power_factor_microvolt_per_K": {"300 K": -136, "600 K": -134, "900 K": -136}, "gap_of_these_bands_eV": 5.63}, "ground_state": {"method": "r²SCAN", "program": "dft", "energy_above_hull_meV_per_atom": 0, "magnetic_order": "none"}, "notes_on_the_results": {"notes": ["The bands are r²SCAN's, corrected by a fit to HSE06's own levels at 38 k-points. Near the edges the fit misses a point that is left out of it by about 3 meV, on average.", "The bands have a gap of 5.63 eV, against a gap of 4.31 eV in r²SCAN with spin–orbit coupling.", "Within 0.3 eV of their bottom, the conduction bands have minima at Γ (one valley).", "The sums count the calculated bands' states within 1.2 eV of the band edges, with BoltzTraP2's limit on the Fermi function's argument (fd._FD_XMAX) set to 60. For the second set, our script finds the mean squared velocity at each energy in bins of 0.005 meV, on up to eight randomly shifted k-meshes.", "BoltzTraP2 interpolated the bands from 302 k-points that symmetry leaves distinct, and misses further points near the edges by about 1 meV. The crystal's lattice planes lie up to 9.0 Å apart, so each k-point near a band edge was put on a line of 12 across the zone, at right angles to those planes. As a check, the sums were repeated with lines of half as many, and with a Fourier series that is smoother from one line to the next, each time with other random shifts. That changes the given tables of Seebeck coefficients and conductivities by 5% or less, with a coefficient's size taken as at least 86 μV/K and at most 500. Any that it changes by over 5%, or doesn't give, is null, as is an axis's coefficient wherever its conductivity is. So is any mass or power factor that rests on one, or itself changes by over 10%, or whose best doping isn't settled.", "A Seebeck coefficient is also null where the Fermi level would lie over 0.5 eV beyond the gap, which wasn't calculated."]}, "run_times": {"this_property": ["r²SCAN+SOC single point with band energies, 4 runs (24 atoms, 36 k-points): from 15 s (bands at 8 k-points) to 45 s (bands at 79 k-points) on 16 vCPUs (AMD EPYC), summing to 1.8 min.", "Gaussian-process model of a hybrid's correction to the bands, 3 runs: 1 to 2 s each on 4 vCPUs (AMD EPYC), summing to 5 s.", "HSE06+SOC single point with band energies, 5 runs (24 atoms, 18 k-points, bands at 6 k-points, light settings): 75 to 94 s each on 32 vCPUs (AMD EPYC), summing to 7.0 min.", "r²SCAN+SOC single point with band energies, 3 runs (24 atoms, 36 k-points): from 36 s (bands at 68 k-points) to 1.8 min (bands at 67 k-points) on 16 vCPUs (Intel Xeon), summing to 3.4 min.", "BoltzTraP2, band interpolation and Boltzmann transport, 3 runs (24 atoms, 16 bands): from 33 s (204 irreducible k-points) to 37 s (302 irreducible k-points) on 4 vCPUs (AMD EPYC), summing to 1.7 min.", "BoltzTraP2, band interpolation and search for valleys (24 atoms, 16 bands, 106 irreducible k-points): 4 s on 4 vCPUs (AMD EPYC).", "Together these used 5.2 vCPU-hours."]}}